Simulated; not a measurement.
{"material": "amorphous SiO₂/largely crystalline HfO₂ with an oxide layer of 50% Al and 50% Ra", "family": "dipole layers between amorphous silica and largely crystalline hafnia", "design": {"dopant": "Ra", "codopant": "Al", "share": 50}, "added_cations_1e14_per_cm2": {"Al": 3.63, "Ra": 3.63}, "method": "Learned potentials made this structure. NEP89 quenched the two films, and PET-MAD relaxed them, and then, with every mass set to 25 u, melted the middle of the stack at 5000 K, held it at 3200 K for 4.5 ps, cooled it to 1400 K in 9 ps and then to 100 K, and relaxed it. r²SCAN at 500 eV (PAW, Γ point, dipole correction) then relaxed it for up to 12 steps, towards 0.12 eV/Å. Atoms tagged 0 stayed where the potentials put them, and those tagged 2 moved as one body. The undoped stacks' and crystalline oxides' values were calculated beforehand in the DFT code, with the same PAW files. A threshold shift is the vacuum step of a blank, which is the same stack with a layer of HfO₂, less this stack's.", "check_against_measurements": "This method missed its check: for six elements, differences between mean shifts were 0.32 V off, where 0.25 was allowed and predicting no change gives 0.44. That supports a large change's direction, and not its size. The other quantities are unchecked. Measured with Al alone, in other stacks: +40 mV for each 10¹⁴/cm² (Suarez-Segovia et al., IEEE Electron Device Letters), and +0.12 V for 0.56 nm of its oxide (Zheng et al., IEEE Transactions on Electron Devices, 2022). No measured shift was compared for Ra.", "limits": "There is no silicon channel, gate metal or fixed charge, and the layer was put at the interface by hand. The potentials have no explicit long-range electrostatics. PET-MAD's energies favour large dipoles more than r²SCAN's do, so it probably exaggerates differences between layers. The slab's free faces can set its gap. The melt's height is fixed by an assumed volume for each oxide, which the added thickness mostly repeats.", "note": "This is one small glass. Its step scatters from glass to glass by 0.6 to 1.2 V, depending on the layer, so only the mean of many is a prediction. A state's shares are as the DFT code divides it among the atoms, and another division would give other shares.", "zero_of_the_shifts": "The blank only adds HfO₂ to HfO₂, which should shift nothing, yet its vacuum step lies 0.26 ± 0.05 V from that of the stack with no layer, for an unknown cause. So the zero of these shifts is unsure by about that much, and those from the blank were mostly more negative than the measured ones.", "threshold_shift_of_all_cells_V": {"mean": -0.494, "standard_error": 0.077, "cells": 127, "mean_from_the_stack_with_no_layer": -0.227}, "r2SCAN": {"vacuum_step_hafnia_less_silica_eV": -2.442, "slab_gap_eV": 3.29, "highest_filled_state_shares": {"O": 0.93, "Si": 0.0, "Hf": 0.01, "Ra": 0.04, "Al": 0.02}, "lowest_empty_state_shares": {"O": 0.42, "Si": 0.0, "Hf": 0.58, "Ra": 0.0, "Al": 0.0}, "threshold_shift_V": 0.057, "largest_force_left_eV_per_angstrom": 0.114, "dopants": {"Al": {"effective_coordination_number": 4.52, "oxygen_bond_angstrom": 1.822, "share_of_its_oxygens_on_Si": 0.33, "share_of_its_oxygens_on_Hf": 0.6}, "Ra": {"effective_coordination_number": 5.21, "oxygen_bond_angstrom": 2.803, "share_of_its_oxygens_on_Si": 0.1, "share_of_its_oxygens_on_Hf": 0.81}}, "Si_O_Si_bridges": 44, "oxygens_on_one_Si": 8, "O_O_bonds": 0}, "structure_from_the_learned_potentials": {"cell_angstrom": [10.5, 10.5, 30.0], "elements": "O Si Si Si O O O Si O O O Si Si O Si O Si Si Si O Si O O Si O O O Si Si O O O O O Si O O Si O O Si O O O O Si O O Si O O O O Si O Si O O O Si Si O O Si O O O O O O O O Hf O O Hf O O O O Hf O O Hf Hf O Hf O O O Hf O Hf O O O O O Hf O Hf O O O Hf O O Hf O O Hf Hf O O Hf O O O O Hf Hf O O O O Hf O Hf O O Hf O O O Hf O O O Hf O Hf O O Hf Ra O Al O Al O O O Ra O O Ra O O O Al Ra Al", "tags": "111000111110010001101110010110011100010110000011001010110000011100100001212122111212211222111112212121112212111121222211221111222212112222221121111111111111111111", "positions_angstrom": [[4.654, 2.304, 12.254], [5.503, 3.358, 11.294], [6.355, 7.422, 9.469], [1.159, 3.825, 6.28], [6.919, 7.622, 6.296], [6.469, 1.469, 6.517], [9.293, 5.661, 12.314], [1.395, 7.011, 12.569], [0.287, 7.283, 13.725], [7.955, 0.55, 11.334], [1.171, 10.078, 10.993], [8.874, 3.632, 6.606], [10.361, 4.846, 8.781], [4.997, 8.276, 14.197], [3.841, 4.795, 6.084], [1.033, 4.197, 7.867], [7.846, 0.888, 7.195], [7.084, 1.169, 10.16], [4.612, 9.886, 10.258], [4.77, 3.497, 5.685], [0.534, 1.897, 12.622], [0.188, 1.782, 11.016], [3.56, 6.019, 14.362], [8.081, 8.376, 7.18], [1.217, 0.791, 8.517], [1.464, 5.41, 12.271], [1.856, 8.238, 7.698], [4.077, 7.249, 13.412], [1.286, 0.959, 10.134], [8.982, 2.022, 6.899], [10.392, 9.069, 9.15], [6.179, 4.493, 12.24], [6.917, 6.387, 10.562], [8.651, 8.609, 14.19], [2.26, 1.358, 7.414], [3.602, 4.779, 7.683], [3.718, 9.927, 8.908], [0.018, 4.734, 11.878], [2.317, 4.683, 5.492], [6.804, 2.719, 10.554], [3.383, 1.327, 11.938], [7.567, 8.204, 8.739], [1.594, 2.268, 6.266], [10.159, 4.002, 5.654], [4.715, 6.122, 5.762], [6.066, 3.047, 6.568], [4.82, 6.627, 12.128], [5.594, 0.613, 10.033], [0.318, 7.854, 8.173], [0.245, 6.421, 8.947], [0.039, 3.427, 12.905], [8.157, 9.908, 6.639], [2.684, 1.678, 10.52], [4.162, 3.597, 8.626], [10.383, 4.315, 10.307], [6.337, 6.098, 12.051], [7.372, 3.883, 6.044], [3.384, 2.216, 8.227], [7.768, 0.681, 8.78], [3.17, 9.232, 7.531], [5.41, 7.195, 6.772], [4.387, 3.905, 10.206], [9.348, 8.738, 11.755], [0.14, 8.862, 10.745], [5.585, 6.609, 8.287], [2.811, 0.039, 6.638], [3.897, 10.278, 11.69], [9.612, 7.793, 7.053], [8.996, 4.578, 7.928], [4.389, 8.449, 6.84], [5.712, 3.369, 8.14], [5.405, 8.484, 10.257], [4.268, 0.025, 24.08], [8.663, 4.101, 19.977], [5.741, 0.026, 22.695], [8.044, 10.476, 20.39], [2.976, 8.783, 24.452], [8.261, 7.025, 22.5], [1.642, 7.11, 19.091], [6.862, 10.29, 13.911], [10.424, 3.37, 20.495], [8.264, 3.526, 22.502], [1.424, 1.841, 20.893], [4.268, 3.526, 24.082], [6.853, 5.279, 22.986], [6.279, 5.69, 20.448], [1.959, 5.088, 18.673], [5.736, 7.027, 22.692], [0.169, 1.776, 24.503], [0.169, 8.777, 24.505], [8.606, 10.302, 12.985], [9.444, 6.497, 19.259], [7.562, 2.729, 18.848], [6.86, 8.874, 20.815], [3.636, 4.982, 19.996], [3.015, 0.027, 22.494], [5.416, 8.775, 24.508], [0.756, 3.541, 18.732], [9.52, 3.526, 24.083], [4.31, 8.594, 20.329], [1.602, 5.28, 22.981], [9.521, 1.443, 19.948], [3.507, 4.482, 17.447], [0.929, 5.248, 20.838], [1.606, 1.778, 22.979], [0.484, 7.029, 22.69], [7.173, 10.35, 18.61], [6.856, 1.776, 22.988], [6.916, 1.662, 20.764], [7.27, 4.646, 18.096], [6.012, 8.706, 18.937], [0.192, 7.252, 20.465], [5.74, 3.527, 22.695], [9.658, 9.188, 20.143], [1.605, 8.778, 22.978], [0.49, 0.028, 22.689], [0.167, 5.278, 24.505], [5.414, 5.277, 24.508], [1.544, 8.85, 20.933], [5.252, 4.906, 18.367], [9.518, 7.027, 24.082], [8.266, 0.02, 22.502], [8.126, 2.206, 17.104], [8.586, 6.17, 15.976], [10.096, 0.984, 13.585], [0.668, 0.06, 20.215], [3.013, 3.528, 22.498], [9.523, 0.024, 24.081], [8.227, 5.279, 24.456], [8.229, 1.778, 24.457], [2.983, 8.705, 18.565], [2.973, 5.282, 24.451], [5.504, 5.84, 16.529], [5.556, 2.862, 18.548], [6.854, 8.777, 22.985], [3.009, 7.036, 22.496], [0.488, 3.529, 22.69], [2.977, 1.779, 24.451], [4.265, 7.028, 24.08], [5.417, 1.776, 24.508], [4.459, 6.653, 20.769], [4.454, 6.943, 18.639], [8.227, 8.776, 24.458], [3.446, 6.261, 16.251], [6.007, 0.761, 16.175], [0.952, 7.542, 11.102], [9.074, 7.257, 13.054], [4.568, 9.877, 18.091], [7.074, 6.732, 16.634], [1.69, 10.259, 18.603], [2.69, 7.892, 12.911], [7.204, 6.993, 13.133], [4.159, 1.54, 20.219], [7.149, 7.145, 18.399], [1.465, 5.712, 16.782], [9.824, 3.962, 15.805], [2.123, 1.584, 12.98], [2.818, 8.097, 16.695], [6.781, 8.411, 16.148], [7.876, 5.744, 19.381], [10.297, 8.061, 16.348], [6.747, 8.508, 14.365]]}, "structure_after_r2SCAN": {"cell_angstrom": [10.5, 10.5, 30.0], "elements": "O Si Si Si O O O Si O O O Si Si O Si O Si Si Si O Si O O Si O O O Si Si O O O O O Si O O Si O O Si O O O O Si O O Si O O O O Si O Si O O O Si Si O O Si O O O O O O O O Hf O O Hf O O O O Hf O O Hf Hf O Hf O O O Hf O Hf O O O O O Hf O Hf O O O Hf O O Hf O O Hf Hf O O Hf O O O O Hf Hf O O O O Hf O Hf O O Hf O O O Hf O O O Hf O Hf O O Hf Ra O Al O Al O O O Ra O O Ra O O O Al Ra Al", "tags": "111000111110010001101110010110011100010110000011001010110000011100100001212122111212211222111112212121112212111121222211221111222212112222221121111111111111111111", "positions_angstrom": [[4.611, 2.293, 12.222], [5.5, 3.327, 11.286], [6.358, 7.415, 9.471], [1.159, 3.825, 6.28], [6.919, 7.622, 6.296], [6.469, 1.469, 6.517], [9.362, 5.648, 12.19], [1.508, 6.942, 12.529], [0.38, 7.174, 13.662], [7.886, 0.432, 11.37], [1.186, 10.089, 10.984], [8.874, 3.632, 6.606], [10.361, 4.846, 8.781], [5.133, 8.009, 14.405], [3.841, 4.795, 6.084], [1.033, 4.197, 7.867], [7.846, 0.888, 7.195], [7.078, 1.114, 10.177], [4.604, 9.865, 10.257], [4.77, 3.497, 5.685], [0.488, 1.867, 12.607], [0.127, 1.749, 11.005], [3.739, 5.752, 14.411], [8.081, 8.376, 7.18], [1.217, 0.791, 8.517], [1.548, 5.356, 12.157], [1.856, 8.238, 7.698], [4.189, 7.071, 13.533], [1.258, 0.97, 10.127], [8.982, 2.022, 6.899], [10.392, 9.069, 9.15], [6.203, 4.442, 12.241], [6.934, 6.377, 10.558], [8.766, 8.474, 14.218], [2.26, 1.358, 7.414], [3.602, 4.779, 7.683], [3.718, 9.927, 8.908], [0.08, 4.686, 11.84], [2.317, 4.683, 5.492], [6.808, 2.665, 10.577], [3.348, 1.309, 11.918], [7.567, 8.204, 8.739], [1.594, 2.268, 6.266], [10.159, 4.002, 5.654], [4.715, 6.122, 5.762], [6.066, 3.047, 6.568], [4.896, 6.597, 12.17], [5.578, 0.596, 10.02], [0.318, 7.854, 8.173], [0.245, 6.421, 8.947], [0.09, 3.414, 12.908], [8.157, 9.908, 6.639], [2.644, 1.705, 10.518], [4.162, 3.597, 8.626], [10.43, 4.248, 10.275], [6.403, 6.044, 12.055], [7.372, 3.883, 6.044], [3.384, 2.216, 8.227], [7.768, 0.681, 8.78], [3.17, 9.232, 7.531], [5.41, 7.195, 6.772], [4.401, 3.909, 10.203], [9.426, 8.666, 11.756], [0.205, 8.838, 10.741], [5.585, 6.609, 8.287], [2.811, 0.039, 6.638], [3.868, 10.263, 11.676], [9.612, 7.793, 7.053], [8.996, 4.578, 7.928], [4.389, 8.449, 6.84], [5.712, 3.369, 8.14], [5.405, 8.467, 10.263], [4.724, -0.367, 24.276], [9.084, 3.724, 20.157], [6.196, -0.366, 22.891], [8.495, 10.076, 20.566], [3.431, 8.391, 24.648], [8.716, 6.633, 22.696], [2.058, 6.74, 19.277], [6.928, 10.103, 14.046], [10.851, 2.988, 20.665], [8.719, 3.134, 22.698], [1.883, 1.455, 21.096], [4.724, 3.134, 24.278], [7.308, 4.887, 23.182], [6.72, 5.33, 20.621], [2.328, 4.735, 18.782], [6.191, 6.635, 22.888], [0.625, 1.384, 24.699], [0.624, 8.385, 24.701], [8.593, 10.177, 13.011], [9.853, 6.123, 19.456], [7.92, 2.355, 19.084], [7.304, 8.475, 21.012], [4.032, 4.658, 20.122], [3.47, -0.365, 22.69], [5.872, 8.383, 24.704], [1.123, 3.19, 18.889], [9.976, 3.134, 24.279], [4.729, 8.22, 20.536], [2.057, 4.888, 23.177], [9.977, 1.042, 20.171], [3.879, 4.148, 17.571], [1.335, 4.858, 21.04], [2.061, 1.386, 23.175], [0.94, 6.637, 22.886], [7.58, 9.973, 18.833], [7.311, 1.384, 23.184], [7.366, 1.262, 20.995], [7.657, 4.256, 18.258], [6.441, 8.319, 19.11], [0.613, 6.869, 20.646], [6.196, 3.135, 22.891], [10.106, 8.795, 20.39], [2.06, 8.386, 23.174], [0.945, -0.364, 22.885], [0.622, 4.886, 24.701], [5.869, 4.885, 24.704], [1.984, 8.457, 21.146], [5.628, 4.528, 18.5], [9.974, 6.635, 24.278], [8.722, -0.372, 22.698], [8.535, 1.784, 17.39], [8.859, 5.882, 16.033], [10.034, 0.958, 13.556], [1.114, -0.321, 20.43], [3.468, 3.136, 22.694], [9.979, -0.368, 24.277], [8.682, 4.887, 24.652], [8.685, 1.386, 24.653], [3.399, 8.317, 18.721], [3.428, 4.89, 24.648], [5.848, 5.49, 16.65], [5.917, 2.495, 18.778], [7.309, 8.385, 23.181], [3.464, 6.644, 22.692], [0.943, 3.137, 22.886], [3.432, 1.387, 24.647], [4.721, 6.636, 24.276], [5.872, 1.384, 24.704], [4.896, 6.274, 20.936], [4.918, 6.602, 18.832], [8.682, 8.384, 24.654], [3.788, 5.883, 16.322], [6.289, 0.45, 16.456], [1.138, 7.589, 11.087], [9.17, 7.176, 13.033], [4.977, 9.488, 18.303], [7.386, 6.453, 16.723], [2.146, 9.896, 18.83], [2.798, 7.733, 13.071], [7.299, 6.877, 13.156], [4.637, 0.952, 20.453], [7.558, 6.769, 18.503], [1.817, 5.347, 16.919], [10.024, 3.635, 16.077], [2.08, 1.526, 12.965], [3.204, 7.693, 16.875], [7.022, 8.12, 16.284], [8.284, 5.372, 19.51], [10.669, 7.709, 16.281], [6.895, 8.307, 14.5]]}, "run_times": ["melt and quench of 2 cells with the learned potential PET-MAD, 64 runs (162 atoms): 1,942 to 4,843 s each on 4 vCPUs (AMD EPYC, Intel Xeon).", "r²SCAN relaxation, 128 runs (162 atoms): 213 to 3,487 s each on 16 vCPUs (AMD EPYC, Intel Xeon).", "HSE06 single point, 4 runs (162 atoms): 489 to 642 s each on 16 vCPUs (AMD EPYC)."]}